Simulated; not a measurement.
{"material": "Re(0001) on Y₂SiO₅(001) (X2 oxyorthosilicate structure)", "family": "metal films on oxides and halides", "design": {"metal": "Re(0001)", "substrate": "Y2SiO5(001)"}, "interface": "Re(0001) on Y₂SiO₅(001) (X2 oxyorthosilicate structure)", "metal_structure": "hcp", "model": "A clean film on a clean face, at 0 K. It is strained to a common cell with at least six of its atoms to a layer, and never to a smaller one or a multiple of that, even where the two lattices match, so it usually meets the face at many different sites. The work of adhesion is the work to part them, or twice the metal's surface energy if that is less. The contact angle follows from it by the Young–Dupré equation.", "method": "r²SCAN+rVV10 with PAW at 450 eV, in the DFT code. The learned potential PET-MAD searched for the face's reconstruction and the film's placing, and DFT relaxed the lowest that it found, with the ceramic's lower half held and the film's outer layers rigid. There is no dipole correction. Each material's crystal and surface energy, and an insulator's band edges, were calculated once beforehand, and aren't among this design's timed runs.", "check_against_measurements": {"summary": "The work of adhesion was compared with published wetting, mostly read at second hand (Harding 1970, Ogino 1973, Li 1992, Gladkikh 2015, and others). Nearly all is of liquid drops, whose works were divided by 0.78, the median ratio of the liquids' measured tensions to the calculated surface energies. On 46 pairs, changes were 0.73 J/m² off, against 0.84 for predicting none, but changes of substrate alone were no better than predicting none, and Fe, Co and Ni on silica came out about 1 J/m² too low. So the least change is supported only for a change of metal. A single contact angle, fitted to all pairs, does better, at 0.60. Pairs that reacted in the laboratory were left out, though some are allowed here, such as Ti on MgO. The angle was not scored, and the height and the barrier are unchecked. Three pairs that were found later, on Y₂O₃ and BaTiO₃, were missed by 0.4 to 0.6 J/m², and leave those figures nearly as they are. Only 16 of the listed crystals were compared, so the rest are unchecked, as are films of Sb, Bi and compounds.", "properties": {"work of adhesion": {"bar": "missed, with an error in a change of 0.73 J/m² where at most 0.45 was allowed, and 73% of signs right where 80% were needed", "least_change_taken_as_resolved": "0.8 J/m²"}}, "failed": {"a work of adhesion's change between two substrates": "an error in a change of 0.68 J/m², against a bar of 0.45 and 0.60 for predicting no change"}}, "work_of_adhesion_J_per_m2": 1.26, "work_to_part_J_per_m2": 1.26, "work_to_part_before_sides_relax_J_per_m2": 2.12, "work_to_part_by_PET_MAD_J_per_m2": 0.97, "given_back_as_sides_relax_J_per_m2": {"film": 0.27, "ceramic": 0.59}, "contact_angle_degrees": 127, "metal_surface_energy_J_per_m2": 3.21, "ceramic_surface_energy_mean_of_both_faces_J_per_m2": 1.57, "first_layer_above_highest_ceramic_atom_angstrom": 1.51, "first_layer_to_nearest_ceramic_atom": {"Re–Y": {"least_angstrom": 2.78, "mean_angstrom": 3.56, "film_atoms": 15, "film_atoms_near_the_least": 2, "near_means_within_angstrom": 0.35}, "Re–O": {"least_angstrom": 1.91, "mean_angstrom": 3.04, "film_atoms": 15, "film_atoms_near_the_least": 3, "near_means_within_angstrom": 0.35}, "Re–Si": {"least_angstrom": 3.67, "mean_angstrom": 4.51, "film_atoms": 15, "film_atoms_near_the_least": 4, "near_means_within_angstrom": 0.35}}, "in_the_top_angstrom_of_a_cell_of_the_bare_face": "4 O and 1 Y", "area_angstrom2": 96.4, "film_principal_strains": [0.0408, -0.0589], "angle_as_laid_between_film_shortest_in_plane_bond_and_face_shortest_repeat_degrees": 0.0, "k_mesh": [3, 2, 1], "electron_barrier_with_HSE06_edges_eV": 2.8, "ceramic_HSE06_gap_on_its_mesh_eV": 6.59, "barrier_range_over_the_middle_atoms_eV": 0.74, "barrier_definition": "The bulk's HSE06 conduction edge, lined up on the electrostatic potential at the slab's middle atoms, less the slab's r²SCAN+rVV10 Fermi level. The range is the span of those atoms' line-ups. That span is between single sites of a thin, relaxed slab, and isn't the mean's error. In 173 test designs the innermost atoms alone moved the mean by at most about 0.25 eV.", "bulk_HSE06_and_r2SCAN_edges_seconds_on_16_CPUs": 223, "crystals": ["Y₂SiO₅ is indexed in C2/c, with a = 14.403 Å, b = 6.693 Å, c = 10.373 Å, β = 122.2°, as DFT relaxed it. It started from the Crystallography Open Database's entry 1542007, which PET-MAD relaxed first."], "structure_relaxed_by_PET_MAD": {"cell_angstrom": [[-5.12, -6.069, 0.0], [10.761, -6.069, 0.0], [0.0, 0.0, 27.697]], "elements": ["Y", "Y", "O", "O", "O", "O", "O", "O", "Y", "Y", "O", "O", "O", "O", "Si", "Si", "Si", "Si", "O", "O", "O", "O", "Y", "Y", "O", "O", "O", "O", "O", "O", "Y", "Y", "Y", "Y", "O", "O", "O", "O", "O", "O", "Y", "Y", "O", "O", "O", "O", "Si", "Si", "Si", "Si", "O", "O", "O", "O", "Y", "Y", "O", "O", "O", "O", "O", "O", "Y", "Y", "Re", "Re", "Re", "Re", "Re", "Re", "Re", "Re", "Re", "Re", "Re", "Re", "Re", "Re", "Re", "Re", "Re", "Re", "Re", "Re", "Re", "Re", "Re", "Re", "Re", "Re", "Re", "Re", "Re", "Re", "Re", "Re", "Re", "Re", "Re", "Re", "Re", "Re", "Re", "Re", "Re", "Re", "Re", "Re", "Re", "Re", "Re", "Re", "Re", "Re", "Re", "Re", "Re", "Re", "Re", "Re", "Re", "Re", "Re", "Re"], "positions_angstrom": [[4.06, -7.128, 5.669], [1.24, -1.059, 5.669], [9.755, -6.316, 5.5], [1.814, -6.316, 5.5], [4.985, -9.04, 5.752], [2.164, -2.97, 5.752], [-3.149, -5.138, 6.25], [4.792, -5.138, 6.25], [0.795, -4.426, 6.514], [3.616, -10.495, 6.514], [7.777, -7.99, 6.462], [-0.164, -7.99, 6.462], [-0.293, -2.395, 6.711], [2.528, -8.464, 6.711], [9.219, -7.388, 6.63], [1.278, -7.388, 6.63], [-2.506, -5.522, 7.696], [5.435, -5.522, 7.696], [5.044, -7.14, 7.769], [-2.897, -7.14, 7.769], [-0.93, -5.231, 7.824], [7.011, -5.231, 7.824], [6.379, -9.077, 7.683], [3.559, -3.008, 7.683], [9.441, -6.542, 8.027], [1.5, -6.542, 8.027], [1.505, -3.737, 8.432], [4.325, -9.806, 8.432], [-3.4, -4.798, 8.832], [4.541, -4.798, 8.832], [0.383, -1.705, 9.018], [3.204, -7.774, 9.018], [0.515, -5.264, 9.651], [8.482, -5.241, 9.653], [7.04, -8.288, 9.611], [-0.849, -8.235, 9.613], [-0.617, -3.212, 10.509], [2.277, -9.332, 10.436], [10.324, -6.314, 10.549], [2.279, -6.425, 10.548], [-2.706, -3.945, 10.808], [5.302, -3.955, 10.895], [4.679, -7.883, 10.915], [1.889, -1.816, 10.882], [-1.344, -5.937, 10.954], [6.626, -5.982, 10.892], [6.261, -7.588, 10.847], [-1.649, -7.564, 10.845], [2.515, -5.673, 11.966], [5.437, -11.741, 12.028], [1.152, -4.734, 11.959], [4.094, -10.783, 12.087], [-3.911, -5.027, 12.301], [3.894, -4.966, 12.169], [0.513, -2.671, 12.412], [3.198, -8.786, 12.41], [7.142, -8.2, 12.089], [-0.802, -8.169, 12.109], [-0.858, -4.043, 14.014], [6.597, -4.176, 13.072], [10.1, -6.903, 13.071], [2.078, -6.792, 13.113], [-0.173, -6.302, 13.03], [7.774, -6.277, 12.974], [1.796, -5.91, 15.516], [0.058, -7.976, 15.696], [2.898, -8.246, 15.637], [5.698, -8.574, 15.487], [-1.77, -9.814, 15.461], [1.265, -10.214, 14.963], [4.038, -10.611, 15.552], [6.83, -10.982, 15.556], [9.629, -11.512, 15.589], [-0.503, -12.17, 15.563], [2.237, -12.652, 15.7], [5.127, -12.986, 15.338], [7.936, -13.466, 15.5], [3.471, -15.059, 15.506], [6.256, -15.524, 15.46], [0.255, -6.233, 17.726], [-1.563, -8.227, 17.73], [1.409, -8.668, 17.773], [4.266, -9.067, 17.72], [-3.184, -10.289, 17.646], [-0.324, -10.597, 17.596], [2.492, -11.037, 17.733], [5.361, -11.498, 17.688], [8.118, -11.879, 17.733], [3.11, -6.608, 17.736], [0.738, -13.06, 17.766], [3.693, -13.504, 17.703], [6.418, -13.932, 17.597], [7.044, -9.428, 17.674], [4.739, -15.947, 17.713], [1.75, -5.723, 19.972], [0.044, -7.746, 19.972], [2.878, -8.151, 19.972], [5.714, -8.555, 19.972], [-1.663, -9.769, 19.972], [1.172, -10.174, 19.972], [4.007, -10.578, 19.972], [6.842, -10.983, 19.972], [9.677, -11.388, 19.972], [-0.535, -12.197, 19.972], [2.3, -12.602, 19.972], [5.135, -13.006, 19.972], [7.97, -13.411, 19.972], [3.428, -15.029, 19.972], [6.263, -15.434, 19.972], [0.236, -6.262, 22.197], [-1.47, -8.286, 22.197], [1.365, -8.69, 22.197], [4.2, -9.095, 22.197], [-3.177, -10.309, 22.197], [-0.342, -10.713, 22.197], [2.493, -11.118, 22.197], [5.328, -11.522, 22.197], [8.163, -11.927, 22.197], [3.072, -6.667, 22.197], [0.786, -13.141, 22.197], [3.621, -13.546, 22.197], [6.456, -13.95, 22.197], [7.035, -9.499, 22.197], [4.749, -15.973, 22.197]]}, "structure_relaxed_by_DFT": {"cell_angstrom": [[-5.12, -6.069, 0.0], [10.761, -6.069, 0.0], [0.0, 0.0, 27.697]], "elements": ["Y", "Y", "O", "O", "O", "O", "O", "O", "Y", "Y", "O", "O", "O", "O", "Si", "Si", "Si", "Si", "O", "O", "O", "O", "Y", "Y", "O", "O", "O", "O", "O", "O", "Y", "Y", "Y", "Y", "O", "O", "O", "O", "O", "O", "Y", "Y", "O", "O", "O", "O", "Si", "Si", "Si", "Si", "O", "O", "O", "O", "Y", "Y", "O", "O", "O", "O", "O", "O", "Y", "Y", "Re", "Re", "Re", "Re", "Re", "Re", "Re", "Re", "Re", "Re", "Re", "Re", "Re", "Re", "Re", "Re", "Re", "Re", "Re", "Re", "Re", "Re", "Re", "Re", "Re", "Re", "Re", "Re", "Re", "Re", "Re", "Re", "Re", "Re", "Re", "Re", "Re", "Re", "Re", "Re", "Re", "Re", "Re", "Re", "Re", "Re", "Re", "Re", "Re", "Re", "Re", "Re", "Re", "Re", "Re", "Re", "Re", "Re", "Re", "Re"], "positions_angstrom": [[4.06, -7.128, 5.669], [1.24, -1.059, 5.669], [9.755, -6.316, 5.5], [1.814, -6.316, 5.5], [4.985, -9.04, 5.752], [2.164, -2.97, 5.752], [-3.149, -5.138, 6.25], [4.792, -5.138, 6.25], [0.795, -4.426, 6.514], [3.616, -10.495, 6.514], [7.777, -7.99, 6.462], [-0.164, -7.99, 6.462], [-0.293, -2.395, 6.711], [2.528, -8.464, 6.711], [9.219, -7.388, 6.63], [1.278, -7.388, 6.63], [-2.506, -5.522, 7.696], [5.435, -5.522, 7.696], [5.044, -7.14, 7.769], [-2.897, -7.14, 7.769], [-0.93, -5.231, 7.824], [7.011, -5.231, 7.824], [6.379, -9.077, 7.683], [3.559, -3.008, 7.683], [9.441, -6.542, 8.027], [1.5, -6.542, 8.027], [1.505, -3.737, 8.432], [4.325, -9.806, 8.432], [-3.4, -4.798, 8.832], [4.541, -4.798, 8.832], [0.383, -1.705, 9.018], [3.204, -7.774, 9.018], [0.506, -5.265, 9.647], [8.461, -5.24, 9.65], [7.032, -8.277, 9.605], [-0.86, -8.225, 9.607], [-0.616, -3.216, 10.487], [2.259, -9.329, 10.404], [10.294, -6.325, 10.509], [2.287, -6.405, 10.504], [-2.708, -3.93, 10.805], [5.288, -3.948, 10.915], [4.673, -7.89, 10.899], [1.886, -1.818, 10.875], [-1.353, -5.927, 10.951], [6.607, -5.975, 10.897], [6.253, -7.583, 10.845], [-1.653, -7.555, 10.845], [2.5, -5.69, 11.949], [5.417, -11.749, 11.986], [1.145, -4.739, 11.938], [4.08, -10.779, 12.05], [-3.926, -5.038, 12.228], [3.883, -4.991, 12.171], [0.491, -2.676, 12.387], [3.173, -8.778, 12.365], [7.137, -8.195, 12.088], [-0.794, -8.15, 12.107], [-0.811, -3.992, 14.009], [6.606, -4.146, 13.057], [10.093, -6.903, 13.028], [2.043, -6.844, 13.042], [-0.186, -6.276, 13.03], [7.792, -6.286, 12.957], [1.828, -5.92, 15.568], [0.072, -7.966, 15.696], [2.937, -8.282, 15.685], [5.779, -8.548, 15.543], [-1.757, -9.835, 15.462], [1.249, -10.204, 14.952], [4.133, -10.589, 15.525], [6.9, -11.015, 15.552], [9.689, -11.478, 15.625], [-0.477, -12.175, 15.594], [2.268, -12.569, 15.694], [5.122, -12.991, 15.43], [8.012, -13.475, 15.538], [3.452, -15.05, 15.483], [6.334, -15.503, 15.458], [0.271, -6.244, 17.726], [-1.514, -8.258, 17.688], [1.421, -8.688, 17.747], [4.312, -9.064, 17.706], [-3.165, -10.301, 17.625], [-0.294, -10.614, 17.61], [2.549, -11.021, 17.684], [5.393, -11.514, 17.652], [8.15, -11.902, 17.717], [3.131, -6.61, 17.749], [0.805, -13.057, 17.755], [3.676, -13.504, 17.675], [6.448, -13.946, 17.598], [7.075, -9.455, 17.646], [4.759, -15.956, 17.648], [1.783, -5.758, 19.98], [0.076, -7.781, 19.98], [2.911, -8.185, 19.98], [5.746, -8.59, 19.98], [-1.631, -9.804, 19.98], [1.204, -10.208, 19.98], [4.039, -10.613, 19.98], [6.874, -11.018, 19.98], [9.709, -11.422, 19.98], [-0.503, -12.232, 19.98], [2.332, -12.636, 19.98], [5.167, -13.041, 19.98], [8.002, -13.445, 19.98], [3.46, -15.064, 19.98], [6.296, -15.469, 19.98], [0.269, -6.297, 22.205], [-1.438, -8.32, 22.205], [1.397, -8.725, 22.205], [4.232, -9.129, 22.205], [-3.145, -10.343, 22.205], [-0.31, -10.748, 22.205], [2.525, -11.153, 22.205], [5.36, -11.557, 22.205], [8.195, -11.962, 22.205], [3.104, -6.702, 22.205], [0.818, -13.176, 22.205], [3.654, -13.58, 22.205], [6.488, -13.985, 22.205], [7.067, -9.534, 22.205], [4.782, -16.008, 22.205]]}, "notes_on_the_results": {"warnings": ["The ceramic's top, from which the height is taken, is at its highest O, and 0.85 Å above the bare face's. Of the atoms in its outer 1 Å, 2 of 8 O have risen by 0.15 to 1.10 Å, 2 of 4 Y have risen by 0.20 to 0.22 Å and 4 of 8 O have sunk by 0.12 to 0.24 Å. The rest have kept their heights within 0.1 Å."]}, "run_times": ["search of a film's placings with PET-MAD (124 atoms): 82 s on 16 vCPUs (AMD EPYC).", "r²SCAN+rVV10 relaxation of a slab, 5 runs (60 to 124 atoms): 36 to 283 s each on 16 vCPUs (AMD EPYC).", "r²SCAN+rVV10 levels of a slab (124 atoms): 62 s on 16 vCPUs (AMD EPYC)."]}